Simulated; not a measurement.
{"formula": "SrCaNi2As2", "space_group": "P-3m1", "property": "magnetic moments under pressure", "method": {"name": "r²SCAN, from cells of slightly less and more volume with the shape and atoms relaxed, at 0 K", "program": "dft", "known_error": "In our tests of r²SCAN on three strongly magnetic metals, the net moment's fall with pressure was within 12% of the measured one in two of them, but three times too small in YFe₂, and in 29 crystals whose d ln m/d ln V was 1 or more, another meta-GGA found no magnetic order in half, and typically differed by a factor of two in the rest."}, "caution": "The crystal's structure or ground state is in some doubt; see the notes after the results.", "structure": {"cell": {"a": 4.022, "c": 8.73}, "sites": [["Sr", "1a", 0, 0, 0], ["Ca", "1b", 0, 0, 0.5], ["Ni", "2d", "1/3", "2/3", 0.261], ["As", "2d", "1/3", "2/3", 0.7388]], "relaxed_in": "r²SCAN", "starting_structure": "a calculated one from the Alexandria database"}, "values": {"log_moment_slope_with_log_volume": -1.13, "hydrostatic_bulk_modulus_GPa": 74.7}, "ground_state": {"method": "r²SCAN", "program": "dft", "energy_above_hull_meV_per_atom": 11, "magnetic_order": "ferromagnetic", "kind_of_order_is_decided_in_this_method": false}, "notes_on_the_results": {"notes": ["With 2% less and more volume (steps of 0.02 in ln V), and the shape and atoms relaxed, in the same magnetic order, the pressure changes by +1.55 and −1.43 GPa, which is a bulk modulus of 74.7 GPa. Each 1% of volume changes a by 0.22% and c by 0.56%.", "The integral of the spin density's size, which is 0.08 μB per atom, changes by +2.21% when squeezed and by −2.29% when stretched, so d ln m/d ln V is −1.13. The net moment changes by +0.012 and −0.012 μB per formula unit.", "The remaining notes are on the crystal's structure and ground state.", "The magnetic order is undecided, since the lowest states are too close to rank with confidence. DFT often gives a metal weak moments that the real one lacks, so this one's may not be real."]}, "run_times": {"this_property": ["r²SCAN relaxation in a fixed cell, 7 runs (6 atoms, 882 k-points, spin-polarised): from 12 s (1 step) to 16 s (3 steps) on 16 vCPUs (AMD EPYC), summing to 94 s."]}}